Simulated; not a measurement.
{"formula": "Ba2VO2F5", "space_group": "P-1", "property": "spin–orbit splittings at the band edges", "method": {"name": "r²SCAN with spin–orbit coupling", "program": "dft", "known_error": "In our tests on 11 semiconductors with no atom heavier than tellurium, r²SCAN's split-off energies were typically 5% under the measured ones (in Carrier and Wei, arXiv:cond-mat/0403409), while its gaps are usually too narrow, and its spin splittings have had only one test against measurement (Sakano et al., arXiv:1205.3005)."}, "notes": ["The bands, and so the gap, were made self-consistent with spin–orbit coupling, with no atom moved.", "The crystal has an inversion, which with time reversal keeps every level twofold, so no band's spins are split.", "Coordinates of k are in the reciprocal axes of the conventional cell.", "The remaining notes are on the crystal's structure and ground state.", "In our tests on thirteen oxides of pentavalent V, the gap in r²SCAN was from 13% narrower than the measured one to 30% wider, and more often wider."], "structure": {"cell": {"a": 5.795, "b": 7.632, "c": 8.71, "alpha": 102.15, "beta": 108.24, "gamma": 110.48}, "sites": [["Ba", "2i", 0.0319, 0.2392, 0.3918], ["Ba", "2i", 0.2757, 0.7771, 0.2295], ["V", "2i", 0.3956, 0.3067, 0.0931], ["O", "2i", 0.0908, 0.2559, 0.0853], ["O", "2i", 0.4941, 0.1649, 0.1848], ["F", "2i", 0.175, 0.6044, 0.4291], ["F", "2i", 0.2562, 0.0159, 0.4925], ["F", "2i", 0.2674, 0.1506, 0.8584], ["F", "2i", 0.2933, 0.5371, 0.9526], ["F", "2i", 0.4393, 0.4556, 0.7142]], "relaxed_in": "r²SCAN", "starting_structure": "a guess, made by putting other elements into another crystal's structure, and relaxing or resizing it with learned potentials"}, "values": {"r²SCAN_gap_without_the_coupling_eV": 3.71, "r²SCAN_gap_with_the_coupling_eV": 3.71, "valence_top_at": "near k = (0.08, −0.17, 0)", "conduction_bottom_at": "near k = (−0.17, 0.08, 0.5)", "valence_spin_splitting_meV": 0, "valence_spin_splitting_coefficient_α_eV_Å": 0, "conduction_spin_splitting_meV": 0, "conduction_spin_splitting_coefficient_α_eV_Å": 0}, "ground_state": {"method": "r²SCAN", "program": "dft", "energy_above_hull_meV_per_atom": 0, "magnetic_order": "none"}, "notes_on_the_results": {"notes": ["Without the coupling, neither edge is a threefold level that lies clear of the other bands, so no split-off energy is given."]}, "run_times": {"this_property": ["r²SCAN+SOC single point with band energies (20 atoms, 36 k-points, with a search for the band edges over many further k-points): 28 s on 16 vCPUs (AMD EPYC)."]}}